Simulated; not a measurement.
{"formula": "In2Si2O7", "space_group": "C2/m", "property": "point defect", "of": {"defect": "Si on In's site"}, "method": {"name": "r²SCAN supercell at one k-point, searched from several starting structures in PBEsol, relaxed in VASP, given its energies by single points in our DFT code, corrected for its size, and set against HSE06's band edges", "program": "VASP 6.6.1 for the supercells' structures, with our DFT code for their energies, our DFT code for the band edges and the permittivity, and pydefect 0.10.1 for the correction", "known_error": "This sort of defect wasn't checked systematically, but donors' levels deeper than 0.1 eV were 0.4 eV from measured ones on average, and anion vacancies' 0.6 eV; formation energies were 0.5 eV off for Schottky and Frenkel pairs, nearly all in halides, and a like calculation of neutral oxygen vacancies was 0.8 eV off. All those tests but the oxygen vacancies' had VASP's energies for the supercells, and not our DFT code's. The cells weren't relaxed again in our DFT code, which would usually change the energies only slightly. A capture's relaxation and emission peak are more sensitive to that."}, "notes": ["Charges from +1 to −1 were calculated, in a supercell of 88 atoms whose images lie 10.3 Å apart. There, at one mean-value k-point, away from Γ, VASP relaxed nine defect structures with PBEsol, and then, with r²SCAN, the best at each charge that the defect held. A relaxation stops, often at its first step in the second functional, once it is predicted to gain under 4 meV more in the first or 8 meV in the second, and that gain is counted. One that runs out of steps may have up to 50 meV left. The size correction (after Kumagai and Oba) uses a static permittivity of 7.6 to 10.3 by axis.", "The remaining notes are on the crystal's structure and ground state.", "The gap in r²SCAN is typically 20 to 30% too narrow, by our tests."], "caution": "Some of these results are doubtful; see the notes after them.", "values": {"host_band_gap_eV": 4.71, "stable_charges": [1, 0], "further_charges_may_be_stable": true, "transition_levels": [{"charges": "+1/0", "above_valence_band_eV": 4.16, "below_conduction_band_eV": 0.55, "kind": "electron localised at the defect"}], "formation_energy_with_fermi_level_at_valence_band_top_eV": {"+1": -0.76, "0": 3.4}, "formation_energy_with_fermi_level_in_mid_gap_eV": 1.6, "growth_for_these_energies": {"favours_the_defect": "most", "chemical_potentials_from_elements_at_0_K_eV": {"Si": -2.74, "In": 0.0}, "in_equilibrium_with": ["elemental In", "solid SiO₂ from the Materials Project"]}, "opposite_growth": {"chemical_potentials_from_elements_at_0_K_eV": {"Si": -6.98, "In": -2.98}, "in_equilibrium_with": ["O₂ gas at 1000 K and 1 bar", "solid In₂O₃ from the Materials Project"], "adds_to_formation_energy_eV": 1.27}, "unpaired_electrons": {"+1": 0, "0": 1}, "capture_of_a_carrier": {"charge_before": 0, "captures": "hole", "zero_phonon_line_eV": 4.16, "relaxation_energy_eV": 1.27, "mean_phonon_energy_meV": 63, "huang_rhys_factor": 20.2, "classical_barrier_to_nonradiative_capture_eV": 1.64, "emission_peak_if_radiative_eV": 2.89, "emission_width_at_300_K_eV": 0.73}}, "structure": {"cell": {"a": 6.65, "b": 8.634, "c": 4.711, "beta": 102.82}, "sites": [["In", "4g", 0, 0.3078, 0], ["Si", "4i", 0.2201, 0, 0.4101], ["O", "2c", 0, 0, 0.5], ["O", "4i", 0.3897, 0, 0.7171], ["O", "8j", 0.2348, 0.1557, 0.2186]], "relaxed_in": "r²SCAN", "starting_structure": "a measured one from the Crystallography Open Database"}, "ground_state": {"method": "r²SCAN", "program": "our DFT code", "energy_above_hull_meV_per_atom": 0, "magnetic_order": "none"}, "notes_on_the_results": {"notes": ["Aligned by the mean electrostatic potential, HSE06's valence-band top lies 0.79 eV below r²SCAN's, and its conduction-band bottom 0.29 eV above r²SCAN's, whose gap is 3.64 eV with the supercell's settings. Unless it is said below, a deep level stays put while those edges move, so its depth changes by that edge's shift.", "The formation energies and levels are from single points in our DFT code with r²SCAN, at the same k-point, on the structures that VASP relaxed: the perfect cell's and the defect's at charges of +1 and −1, and also as the trapped electron distorts it. The elements' energies are our DFT code's too, as the chemical potentials are. The structures, the spins, the orbitals that decide which states count and the relaxation that follows a capture are VASP's. So are r²SCAN's own gap and band edges above, and the energy by which the perfect crystal traps a carrier, which therefore compares only roughly with the energies here.", "At the level (+1/0) the electron is localised on a single In (one with 5 O neighbours). Its energy is taken from the orbital that it fills, in the distorted cell with that orbital empty, since r²SCAN would spread it out, and moves with the conduction-band bottom from r²SCAN to HSE06. It isn't known whether the defect can turn negative, since no starting structure put a second electron into the first one's distortion.", "At a charge of +1, it has 6 O at 1.79 to 1.96 Å, where In had 6 O at 2.12 to 2.25 Å. At a charge of 0 the defect has the localised electron. 51% of its orbital is on one In, with 20% in all on two O nearby. The In's 5 bonds to O, of 2.12 to 2.23 Å, lengthen by between 0.07 and 0.28 Å.", "At a charge of 0 the defect can capture a hole from the valence-band top, which frees 4.16 eV. The atoms then move, by 3.2 amu^½ Å in mass-weighted distance, and give 1.27 eV to phonons, so the emission peaks at 2.89 eV. Of that relaxation, 0.33 eV is the correction for the cell's size, mostly for the ions' polarisation beyond it. The motion and its forces are only those within the cell. By the forces that set off that motion, the phonons' mean energy is 63 meV, and so the Huang–Rhys factor is 20. That makes the band 0.67 eV wide at half its height in the cold, and 0.73 eV at 300 K. The two states' parabolas cross 1.6 eV up, which is the classical barrier to capture without light. Any error in HSE06's gap passes into these energies. Stiff modes rule the phonons' mean energy, so the Huang–Rhys factor is a lower bound. The hole is taken from its band's edge, though by this method it first traps itself in this crystal, by 0.91 eV, which would lower the zero-phonon line by as much. In our tests in GaN, this method's emission peaks were 0.15 to 0.9 eV too low.", "At a charge of −1 the extra electrons spread widely from each of the search's usual starting structures that settled in PBEsol, whose conduction band lies too low. So four distorted starting structures were relaxed again at a k-point where that band lies 0.86 eV higher. The lowest structure that kept those electrons localised was relaxed in r²SCAN at the usual k-point, and kept them there too.", "With the Fermi level at the valence-band top, the formation energy is 9.35 eV at a charge of −1. By these runs that charge is never stable, and in a larger cell the defect may not keep it.", "O₂ is taken as no richer than at 1000 K and 1 bar, and all else is at 0 K. With the Fermi level less than 0.76 eV above the valence-band top its energy is below zero, so it would form until it had pushed the Fermi level back.", "Only the nearest neighbours are listed, so longer bonds may be left out. HSE06 often makes so wide a gap too narrow, by a few tenths of an eV or, in the widest, by over 2 eV, so levels may lie further from one edge or both than is given, and one just inside the true gap may be missed. The edges' error also passes into the formation energies of charged states, and of those with a shallow or localised carrier."]}, "run_times": {"this_property": ["Our DFT code, r²SCAN single point, 5 runs: from 7 s (11 atoms, 80 k-points) to 30 s (88 atoms, 1 k-point, charged cell) on 4 vCPUs, summing to 2.0 min.", "Our DFT code, HSE06 single point with band energies (11 atoms, 48 k-points, bands at 3 k-points): 27 s on 16 vCPUs (AMD EPYC).", "Our DFT code, r²SCAN single point with band energies, 2 runs (11 atoms, 144 k-points): 11 s (bands at 4 k-points) and 11 s (bands at 18 k-points) on 4 vCPUs.", "Our DFT code, r²SCAN DFPT Γ-point phonons, permittivity and Born charges with their ground state (11 atoms, 80 k-points, further k-points of its own for the field's response): 21 s on 16 vCPUs (AMD EPYC).", "pydefect, finite-size charge corrections, 14 runs: 2 to 4 s each on 4 vCPUs, summing to 38 s.", "Its runs, timed or not, include those on the perfect crystal, and any on an element, but not those behind its hull of competing phases."]}}